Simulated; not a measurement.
{"series": "Responses to fields and strains: ZnO with 16 Mg on cation sites, in a cell of 48 formula units, as a film", "what_changes": "the strain", "about": "These values are gathered from the members' own records, and the series may have further members that aren't given here. A pair of members is compared in the methods that have both. The methods disagree on it if two put it in opposite orders, each by more than any stated margin, and it's otherwise too close to tell if one is within that margin. Signs are counted likewise. A percentage is null where the mean size is within the margin. Agreement between methods doesn't show that they're right.", "quantities": [{"quantity": "the wurtzite phase's static permittivity along c", "methods_and_checks": ["DFT, for one domain at 0 K, from structures that the learned potential PET-MAD proposed. Each functional has its own relaxations. Against measurements, the static permittivity of stress-free cells in r²SCAN+rVV10 had errors of +12 to +18% (2 values) in ZnO and its alloys."], "members": [{"member": "-3%", "r²SCAN+rVV10": 7.55, "r²SCAN": 7.65, "PBEsol": 8.31, "LDA": 7.83}, {"member": "-2%", "r²SCAN+rVV10": 7.74, "r²SCAN": 7.84, "PBEsol": 8.51, "LDA": 8.01}, {"member": "-1%", "r²SCAN+rVV10": 7.96, "r²SCAN": 8.06, "PBEsol": 8.74, "LDA": 8.23}, {"member": "0%", "r²SCAN+rVV10": 8.22, "r²SCAN": 8.31, "PBEsol": 9.02, "LDA": 8.49}, {"member": "1%", "r²SCAN+rVV10": 8.54, "r²SCAN": 8.62, "PBEsol": 9.35, "LDA": 8.8}, {"member": "2%", "r²SCAN+rVV10": 8.96, "r²SCAN": 9.01, "PBEsol": 9.76, "LDA": 9.21}, {"member": "3%", "r²SCAN+rVV10": 9.59, "r²SCAN": 9.55, "PBEsol": 10.34, "LDA": 9.81}], "agreement": {"margin": 0.05, "all methods": {"on_each_member's_sign": {"agree": 7, "disagree": 0}, "on_each_pair's_order": {"agree": 21, "disagree": 0}}, "r²SCAN against r²SCAN+rVV10": {"on_each_member's_sign": {"agree": 7, "disagree": 0}, "on_each_pair's_order": {"agree": 21, "disagree": 0}, "mean_difference": 0.0686, "mean_absolute_difference_as_percent_of_the_mean_size": 1.0, "mean_absolute_difference_in_changes_between_members_as_percent_of_their_mean_size": 5.9}, "PBEsol against r²SCAN+rVV10": {"on_each_member's_sign": {"agree": 7, "disagree": 0}, "on_each_pair's_order": {"agree": 21, "disagree": 0}, "mean_difference": 0.781, "mean_absolute_difference_as_percent_of_the_mean_size": 9.3, "mean_absolute_difference_in_changes_between_members_as_percent_of_their_mean_size": 3.2}, "LDA against r²SCAN+rVV10": {"on_each_member's_sign": {"agree": 7, "disagree": 0}, "on_each_pair's_order": {"agree": 21, "disagree": 0}, "mean_difference": 0.26, "mean_absolute_difference_as_percent_of_the_mean_size": 3.1, "mean_absolute_difference_in_changes_between_members_as_percent_of_their_mean_size": 2.5}}}, {"quantity": "the wurtzite phase's e33, in C/m²", "methods_and_checks": ["DFT, for one domain at 0 K, from structures that the learned potential PET-MAD proposed. Each functional has its own relaxations. Against measurements, the constants e of stress-free cells in r²SCAN+rVV10 had errors of +9 to +43% (3 values) in ZnO and its alloys."], "members": [{"member": "-3%", "r²SCAN+rVV10": 1.04, "r²SCAN": 0.99, "PBEsol": 0.98, "LDA": 1.05}, {"member": "-2%", "r²SCAN+rVV10": 1.15, "r²SCAN": 1.11, "PBEsol": 1.1, "LDA": 1.16}, {"member": "-1%", "r²SCAN+rVV10": 1.29, "r²SCAN": 1.23, "PBEsol": 1.23, "LDA": 1.3}, {"member": "0%", "r²SCAN+rVV10": 1.45, "r²SCAN": 1.39, "PBEsol": 1.38, "LDA": 1.45}, {"member": "1%", "r²SCAN+rVV10": 1.64, "r²SCAN": 1.57, "PBEsol": 1.56, "LDA": 1.64}, {"member": "2%", "r²SCAN+rVV10": 1.88, "r²SCAN": 1.8, "PBEsol": 1.79, "LDA": 1.88}, {"member": "3%", "r²SCAN+rVV10": 2.23, "r²SCAN": 2.1, "PBEsol": 2.1, "LDA": 2.21}], "agreement": {"margin": 0.015, "all methods": {"on_each_member's_sign": {"agree": 7, "disagree": 0}, "on_each_pair's_order": {"agree": 21, "disagree": 0}}, "r²SCAN against r²SCAN+rVV10": {"on_each_member's_sign": {"agree": 7, "disagree": 0}, "on_each_pair's_order": {"agree": 21, "disagree": 0}, "mean_difference": -0.07, "mean_absolute_difference_as_percent_of_the_mean_size": 4.6, "mean_absolute_difference_in_changes_between_members_as_percent_of_their_mean_size": 6.3}, "PBEsol against r²SCAN+rVV10": {"on_each_member's_sign": {"agree": 7, "disagree": 0}, "on_each_pair's_order": {"agree": 21, "disagree": 0}, "mean_difference": -0.0771, "mean_absolute_difference_as_percent_of_the_mean_size": 5.1, "mean_absolute_difference_in_changes_between_members_as_percent_of_their_mean_size": 5.9}, "LDA against r²SCAN+rVV10": {"on_each_member's_sign": {"agree": 7, "disagree": 0}, "on_each_pair's_order": {"agree": 21, "disagree": 0}, "mean_difference": 0.00143, "mean_absolute_difference_as_percent_of_the_mean_size": 0.5, "mean_absolute_difference_in_changes_between_members_as_percent_of_their_mean_size": 2.2}}}, {"quantity": "the wurtzite phase's d33 with its plane clamped, in pm/V", "methods_and_checks": ["DFT, for one domain at 0 K, from structures that the learned potential PET-MAD proposed. Each functional has its own relaxations. Against measurements, the constants d of stress-free cells in r²SCAN+rVV10 had errors of +71 to +122% (2 values) in ZnO and its alloys."], "members": [{"member": "-3%", "r²SCAN+rVV10": 3.89, "r²SCAN": 3.75, "PBEsol": 3.87, "LDA": 3.78}, {"member": "-2%", "r²SCAN+rVV10": 4.74, "r²SCAN": 4.58, "PBEsol": 4.71, "LDA": 4.59}, {"member": "-1%", "r²SCAN+rVV10": 5.84, "r²SCAN": 5.63, "PBEsol": 5.81, "LDA": 5.63}, {"member": "0%", "r²SCAN+rVV10": 7.34, "r²SCAN": 7.05, "PBEsol": 7.26, "LDA": 7.02}, {"member": "1%", "r²SCAN+rVV10": 9.47, "r²SCAN": 9.04, "PBEsol": 9.3, "LDA": 9.0}, {"member": "2%", "r²SCAN+rVV10": 12.85, "r²SCAN": 12.03, "PBEsol": 12.39, "LDA": 12.07}, {"member": "3%", "r²SCAN+rVV10": 19.41, "r²SCAN": 17.38, "PBEsol": 17.85, "LDA": 17.73}], "agreement": {"margin": 0.05, "all methods": {"on_each_member's_sign": {"agree": 7, "disagree": 0}, "on_each_pair's_order": {"agree": 21, "disagree": 0}}, "r²SCAN against r²SCAN+rVV10": {"on_each_member's_sign": {"agree": 7, "disagree": 0}, "on_each_pair's_order": {"agree": 21, "disagree": 0}, "mean_difference": -0.583, "mean_absolute_difference_as_percent_of_the_mean_size": 6.4, "mean_absolute_difference_in_changes_between_members_as_percent_of_their_mean_size": 10.9}, "PBEsol against r²SCAN+rVV10": {"on_each_member's_sign": {"agree": 7, "disagree": 0}, "on_each_pair's_order": {"agree": 21, "disagree": 0}, "mean_difference": -0.336, "mean_absolute_difference_as_percent_of_the_mean_size": 3.7, "mean_absolute_difference_in_changes_between_members_as_percent_of_their_mean_size": 8.5}, "LDA against r²SCAN+rVV10": {"on_each_member's_sign": {"agree": 7, "disagree": 0}, "on_each_pair's_order": {"agree": 21, "disagree": 0}, "mean_difference": -0.531, "mean_absolute_difference_as_percent_of_the_mean_size": 5.9, "mean_absolute_difference_in_changes_between_members_as_percent_of_their_mean_size": 9.4}}}, {"quantity": "the wurtzite phase's thickness coupling kt², in %", "methods_and_checks": ["DFT, for one domain at 0 K, from structures that the learned potential PET-MAD proposed. Each functional has its own relaxations. This quantity wasn't checked against measurements in ZnO."], "members": [{"member": "-3%", "r²SCAN+rVV10": 5.7, "r²SCAN": 5.2, "PBEsol": 4.9, "LDA": 5.4}, {"member": "-2%", "r²SCAN+rVV10": 7.4, "r²SCAN": 6.8, "PBEsol": 6.4, "LDA": 7.0}, {"member": "-1%", "r²SCAN+rVV10": 9.6, "r²SCAN": 8.9, "PBEsol": 8.4, "LDA": 9.1}, {"member": "0%", "r²SCAN+rVV10": 12.7, "r²SCAN": 11.8, "PBEsol": 11.1, "LDA": 11.9}, {"member": "1%", "r²SCAN+rVV10": 17.0, "r²SCAN": 15.7, "PBEsol": 14.9, "LDA": 15.9}, {"member": "2%", "r²SCAN+rVV10": 23.4, "r²SCAN": 21.4, "PBEsol": 20.4, "LDA": 21.7}, {"member": "3%", "r²SCAN+rVV10": 33.8, "r²SCAN": 30.2, "PBEsol": 29.0, "LDA": 31.1}], "agreement": {"margin": 0.15, "all methods": {"on_each_member's_sign": {"agree": 7, "disagree": 0}, "on_each_pair's_order": {"agree": 21, "disagree": 0}}, "r²SCAN against r²SCAN+rVV10": {"on_each_member's_sign": {"agree": 7, "disagree": 0}, "on_each_pair's_order": {"agree": 21, "disagree": 0}, "mean_difference": -1.37, "mean_absolute_difference_as_percent_of_the_mean_size": 8.8, "mean_absolute_difference_in_changes_between_members_as_percent_of_their_mean_size": 10.3}, "PBEsol against r²SCAN+rVV10": {"on_each_member's_sign": {"agree": 7, "disagree": 0}, "on_each_pair's_order": {"agree": 21, "disagree": 0}, "mean_difference": -2.07, "mean_absolute_difference_as_percent_of_the_mean_size": 13.2, "mean_absolute_difference_in_changes_between_members_as_percent_of_their_mean_size": 13.7}, "LDA against r²SCAN+rVV10": {"on_each_member's_sign": {"agree": 7, "disagree": 0}, "on_each_pair's_order": {"agree": 21, "disagree": 0}, "mean_difference": -1.07, "mean_absolute_difference_as_percent_of_the_mean_size": 6.8, "mean_absolute_difference_in_changes_between_members_as_percent_of_their_mean_size": 8.4}}}, {"quantity": "the wurtzite phase's C33, in GPa", "methods_and_checks": ["DFT, for one domain at 0 K, from structures that the learned potential PET-MAD proposed. Each functional has its own relaxations. Against measurements, the stiffness of stress-free cells in r²SCAN+rVV10 had errors of −19 to +14% (5 values) in ZnO and its alloys."], "members": [{"member": "-3%", "r²SCAN+rVV10": 267.0, "r²SCAN": 264.0, "PBEsol": 255.0, "LDA": 278.0}, {"member": "-2%", "r²SCAN+rVV10": 243.0, "r²SCAN": 242.0, "PBEsol": 233.0, "LDA": 254.0}, {"member": "-1%", "r²SCAN+rVV10": 220.0, "r²SCAN": 219.0, "PBEsol": 211.0, "LDA": 230.0}, {"member": "0%", "r²SCAN+rVV10": 197.0, "r²SCAN": 197.0, "PBEsol": 190.0, "LDA": 206.0}, {"member": "1%", "r²SCAN+rVV10": 173.0, "r²SCAN": 174.0, "PBEsol": 168.0, "LDA": 182.0}, {"member": "2%", "r²SCAN+rVV10": 147.0, "r²SCAN": 149.0, "PBEsol": 145.0, "LDA": 156.0}, {"member": "3%", "r²SCAN+rVV10": 115.0, "r²SCAN": 121.0, "PBEsol": 118.0, "LDA": 125.0}], "agreement": {"margin": 1.5, "all methods": {"on_each_member's_sign": {"agree": 7, "disagree": 0}, "on_each_pair's_order": {"agree": 21, "disagree": 0}}, "r²SCAN against r²SCAN+rVV10": {"on_each_member's_sign": {"agree": 7, "disagree": 0}, "on_each_pair's_order": {"agree": 21, "disagree": 0}, "mean_difference": 0.571, "mean_absolute_difference_as_percent_of_the_mean_size": 1.0, "mean_absolute_difference_in_changes_between_members_as_percent_of_their_mean_size": 5.0}, "PBEsol against r²SCAN+rVV10": {"on_each_member's_sign": {"agree": 7, "disagree": 0}, "on_each_pair's_order": {"agree": 21, "disagree": 0}, "mean_difference": -6.0, "mean_absolute_difference_as_percent_of_the_mean_size": 3.5, "mean_absolute_difference_in_changes_between_members_as_percent_of_their_mean_size": 9.4}, "LDA against r²SCAN+rVV10": {"on_each_member's_sign": {"agree": 7, "disagree": 0}, "on_each_pair's_order": {"agree": 21, "disagree": 0}, "mean_difference": 9.86, "mean_absolute_difference_as_percent_of_the_mean_size": 5.1, "mean_absolute_difference_in_changes_between_members_as_percent_of_their_mean_size": 1.6}}}]}